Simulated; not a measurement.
{"formula": "C15H8F2O", "space_group": "Pmn2_1", "property": "Bader charges", "method": {"name": "r²SCAN+rVV10, with Bader's analysis of the density", "program": "our DFT code", "known_error": "In our tests on over 100 crystals, our DFT code's and VASP's mean charges of an element differed by 0.01 e in the median, and by about 0.3 e at most, in perchlorates, where our DFT code's match a calculation with all the electrons."}, "notes": ["Sites are numbered by element in the order of the structure's list, and are given only where an element's atoms differ by 0.05 e or more.", "A Bader charge is not an oxidation state: in a salt it's usually smaller, and in an alloy it also counts how the atoms share the space.", "Our own script averages the atoms' charges, and gives any maximum of the density on a bond between two like atoms of a non-metal or metalloid to those atoms.", "The remaining notes are on the crystal's structure and ground state.", "In a crystal of molecules, the gap in r²SCAN+rVV10 was typically 35 to 45% narrower than by G₀W₀ in our tests."], "structure": {"cell": {"a": 24.666, "b": 3.718, "c": 5.974}, "sites": [["C", "2a", 0, 0.1374, 0], ["C", "4b", 0.0278, 0.9868, 0.1842], ["C", "4b", 0.0781, 0.8879, 0.2871], ["C", "4b", 0.0807, 0.7297, 0.4997], ["C", "4b", 0.1262, 0.9531, 0.168], ["C", "4b", 0.1305, 0.6371, 0.5904], ["C", "4b", 0.1769, 0.7031, 0.4668], ["C", "4b", 0.1761, 0.8604, 0.2567], ["H", "4b", 0.0443, 0.6752, 0.5944], ["H", "4b", 0.1236, 0.0764, 0.0041], ["H", "4b", 0.1335, 0.5123, 0.7536], ["H", "4b", 0.2136, 0.9076, 0.1675], ["O", "2a", 0, 0.2857, 0.817], ["F", "4b", 0.2251, 0.6077, 0.5549]], "relaxed_in": "r²SCAN+rVV10", "starting_structure": "a measured one from the Crystallography Open Database"}, "values": {"mean_charges_e": {"C": 0.13, "H": 0.09, "O": -1.25, "F": -0.69}, "charges_of_unlike_sites_e": {"C1": 1.08, "C2": -0.11, "C3": 0.05, "C4": 0.0, "C5": -0.02, "C6": 0.01, "C7": 0.46, "C8": 0.02, "H1": 0.13, "H2": 0.06, "H3": 0.07, "H4": 0.11}, "mean_basin_volumes_Å3": {"C": 10.6, "H": 6.4, "O": 20.1, "F": 16.8}}, "ground_state": {"method": "r²SCAN+rVV10", "program": "our DFT code", "energy_above_hull_meV_per_atom": 326, "magnetic_order": "none"}, "notes_on_the_results": {"notes": ["The basins leave out 4% of the cell, where the density is under 0.001 electrons per bohr³."]}, "run_times": {"this_property": ["Our DFT code, r²SCAN+rVV10 single point with Bader charges (52 atoms, 80 k-points): 37 s on 16 vCPUs (AMD EPYC)."]}}